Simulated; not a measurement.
{"formula": "Sr2Cu3Zn5", "space_group": "P-4m2", "property": "Bader charges", "method": {"name": "r²SCAN, with Bader's analysis of the density", "program": "our DFT code", "known_error": "In our tests on over 100 crystals, our DFT code's and VASP's mean charges of an element differed by 0.01 e in the median, and by about 0.3 e at most, in perchlorates, where our DFT code's match a calculation with all the electrons."}, "notes": ["Sites are numbered by element in the order of the structure's list, and are given only where an element's atoms differ by 0.05 e or more.", "A Bader charge is not an oxidation state: in a salt it's usually smaller, and in an alloy it also counts how the atoms share the space.", "Our own script averages the atoms' charges, and gives any maximum of the density on a bond between two like atoms of a non-metal or metalloid to those atoms.", "Electrons between the atoms, as in an electride, count as an atom's unless the density has a maximum there."], "structure": {"cell": {"a": 4.308, "c": 10.249}, "sites": [["Sr", "2g", 0, 0.5, 0.2395], ["Cu", "1a", 0, 0, 0], ["Cu", "2g", 0, 0.5, 0.8823], ["Zn", "1b", 0.5, 0.5, 0], ["Zn", "1c", 0.5, 0.5, 0.5], ["Zn", "1d", 0, 0, 0.5], ["Zn", "2g", 0, 0.5, 0.6369]], "relaxed_in": "r²SCAN", "starting_structure": "a calculated one from the Alexandria database"}, "values": {"mean_charges_e": {"Sr": 1.38, "Cu": -0.45, "Zn": -0.28}, "charges_of_unlike_sites_e": {"Cu1": -0.32, "Cu2": -0.52, "Zn1": -0.1, "Zn2": -0.24, "Zn3": -0.25, "Zn4": -0.4}, "mean_basin_volumes_Å3": {"Sr": 18.8, "Cu": 18.5, "Zn": 19.4}}, "ground_state": {"method": "r²SCAN", "program": "our DFT code", "energy_above_hull_meV_per_atom": 68, "magnetic_order": "none"}, "repeats": [{"of": "Bader's analysis", "report": ["The program critic2 divided VASP's r²SCAN density of our DFT code's structure among the atoms by Bader's method.", "Bader charges, in e, as each element's mean: Sr +1.37, Cu −0.45 and Zn −0.28.", "Where an element's atoms differ, their charges by site are: Cu1 −0.32, Cu2 −0.52, Zn1 −0.10, Zn2 −0.24, Zn3 −0.25 and Zn4 −0.40."]}], "run_times": {"this_property": ["Our DFT code, r²SCAN single point with Bader charges (10 atoms, 486 k-points): 76 s on 4 vCPUs (Intel Xeon)."]}}